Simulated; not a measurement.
{"formula": "CeNi2B2C", "space_group": "I4/mmm", "property": "Bader charges", "method": {"name": "r²SCAN, with Bader's analysis of the density", "program": "our DFT code", "known_error": "In our tests on over 100 crystals, our DFT code's and VASP's mean charges of an element differed by 0.01 e in the median, and by about 0.3 e at most, in perchlorates, where our DFT code's match a calculation with all the electrons."}, "notes": ["A Bader charge is not an oxidation state: in a salt it's usually smaller, and in an alloy it also counts how the atoms share the space.", "Our own script averages the atoms' charges, and gives any maximum of the density on a bond between two like atoms of a non-metal or metalloid to those atoms.", "Electrons between the atoms, as in an electride, count as an atom's unless the density has a maximum there.", "The remaining notes are on the crystal's structure and ground state.", "r²SCAN leaves the 4f electron of trivalent Ce at the Fermi level, which can make an insulator a metal. A partly filled 4f shell has several states in r²SCAN, and a calculation can end in one that is up to 0.1 eV per atom above the lowest.", "r²SCAN can give a metal moments that are too large, or that the real one lacks, and can choose the wrong order."], "structure": {"cell": {"a": 3.633, "c": 10.104}, "sites": [["Ce", "2a", 0, 0, 0], ["Ni", "4d", 0, 0.5, 0.25], ["B", "4e", 0, 0, 0.3518], ["C", "2b", 0, 0, 0.5]], "relaxed_in": "r²SCAN", "starting_structure": "a calculated one from the Materials Project"}, "values": {"mean_charges_e": {"Ce": 1.68, "Ni": -0.12, "B": 0.46, "C": -2.35}, "mean_basin_volumes_Å3": {"Ce": 17.1, "Ni": 11.8, "B": 6.5, "C": 13.0}}, "ground_state": {"method": "r²SCAN", "program": "our DFT code", "energy_above_hull_meV_per_atom": 0, "magnetic_order": "ferromagnetic"}, "run_times": {"this_property": ["Our DFT code, r²SCAN single point with Bader charges (6 atoms, 1,600 k-points, spin-polarised): 81 s on 4 vCPUs (AMD EPYC)."]}}